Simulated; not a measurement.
{"formula": "MgZnO2", "space_group": "P3m1", "property": "point defect", "of": {"defect": "Tm on Zn's site"}, "method": {"name": "r²SCAN supercell at one k-point, searched from several starting structures in PBEsol, corrected for its size, and set against HSE06's band edges, with the 4f electrons of Tm held in the core, as many as Tm³⁺ has", "program": "VASP 6.6.1, with our DFT code for the band edges and the permittivity, and pydefect 0.10.1 for the correction", "known_error": "This sort of defect wasn't checked systematically, but donors' levels deeper than 0.1 eV were 0.4 eV from measured ones on average, and anion vacancies' 0.6 eV; any level at which the 4f shell of Tm gains or loses an electron is missing, and so is any charge that needs one; formation energies were 0.5 eV off for Schottky and Frenkel pairs, nearly all in halides, and a like calculation of neutral oxygen vacancies was 0.8 eV off."}, "notes": ["Charges from +1 to −1 were calculated, in a supercell of 72 atoms whose images lie 9.8 Å apart. There, at one mean-value k-point, away from Γ, VASP relaxed seven defect structures with PBEsol, and then, with r²SCAN, the best at each charge that the defect held. A relaxation stops, often at its first step in the second functional, once it is predicted to gain under 4 meV more in the first or 8 meV in the second, and that gain is counted. One that runs out of steps may have up to 50 meV left. The size correction (after Kumagai and Oba) uses a static permittivity of 7.0 to 7.5 by axis.", "The remaining notes are on the crystal's structure and ground state.", "The gap of an oxide of Zn, Cd, In or tetravalent Sn in r²SCAN is often half the real one."], "caution": "Some of these results are doubtful; see the notes after them.", "structure": {"cell": {"a": 3.261, "c": 5.128}, "sites": [["Mg", "1a", 0, 0, 0], ["Zn", "1b", "1/3", "2/3", 0.4939], ["O", "1a", 0, 0, 0.6131], ["O", "1b", "1/3", "2/3", 0.1078]], "relaxed_in": "r²SCAN", "starting_structure": "a calculated one from the Materials Project"}, "values": {"host_band_gap_eV": 3.54, "stable_charges": [1, 0], "transition_levels": [{"charges": "+1/0", "above_valence_band_eV": 3.46, "below_conduction_band_eV": 0.08, "kind": "shallow donor"}], "formation_energy_with_fermi_level_at_valence_band_top_eV": {"+1": -1.73, "0": 1.73}, "formation_energy_with_fermi_level_in_mid_gap_eV": 0.04, "growth_for_these_energies": {"favours_the_defect": "most", "chemical_potentials_from_elements_at_0_K_eV": {"Tm": -5.13, "Zn": 0.0}, "in_equilibrium_with": ["the phases into which the crystal would decompose, in its place", "elemental Zn", "solid MgO from the Materials Project", "solid Tm₂O₃ from the Materials Project"]}}, "ground_state": {"method": "r²SCAN", "program": "our DFT code", "energy_above_hull_meV_per_atom": 53, "magnetic_order": "none"}, "notes_on_the_results": {"notes": ["Aligned by the mean electrostatic potential, HSE06's valence-band top lies 0.92 eV below r²SCAN's, and its conduction-band bottom 0.30 eV above r²SCAN's, whose gap is 2.31 eV with the supercell's settings. Unless it is said below, a deep level stays put while those edges move, so its depth changes by that edge's shift.", "The level (+1/0) is shallow: no deeper state of its electron was found by a search that began in PBEsol, and a hydrogen-like model with a calculated band mass of 0.29 free-electron masses binds it by roughly 0.076 eV.", "At a charge of +1, it has 4 O at 2.08 to 2.13 Å, where Zn had 4 O at 1.98 Å.", "These energies put the crystal 53 meV per atom above its competing phases of other formulas, so it is taken as level with them, which narrows the chemical potentials' range or fixes them.", "The 4f electrons of Tm are held in the core, so any band edge, level or trapping that they would bring is left out. At a charge of −1 the extra electrons spread widely from each of the search's usual starting structures that settled in PBEsol, whose conduction band lies too low. So three distorted starting structures were relaxed again at a k-point where that band lies 1.31 eV higher. None gave a settled structure with those electrons localised in the gap. A DX centre isn't ruled out.", "O₂ is taken as no richer than at 1000 K and 1 bar, and all else is at 0 K. With the Fermi level less than 1.73 eV above the valence-band top its energy is below zero, so it would form until it had pushed the Fermi level back. No growth is in equilibrium with so unstable a crystal. Its own atoms' chemical potentials are on average 0.05 eV higher than those that are used, and one element's may be several times that, which would shift the formation energies, but not the levels.", "Only the nearest neighbours are listed, so longer bonds may be left out. HSE06 often makes so wide a gap too narrow, by a few tenths of an eV or, in the widest, by over 2 eV, so levels may lie further from one edge or both than is given, and one just inside the true gap may be missed. The edges' error also passes into the formation energies of charged states, and of those with a shallow or localised carrier.", "Another form of this crystal is 3 meV per atom lower, so this one may be unstable to a distortion that this supercell can't hold."]}, "run_times": {"this_property": ["Our DFT code, r²SCAN single point (4 atoms, 240 k-points): 5 s on 4 vCPUs (AMD EPYC).", "Our DFT code, HSE06 single point (4 atoms, 240 k-points): 8 s on 16 vCPUs (AMD EPYC).", "Our DFT code, r²SCAN single point with band energies (4 atoms, 450 k-points, bands at 4 k-points): 6 s on 4 vCPUs (AMD EPYC).", "Our DFT code, r²SCAN DFPT Γ-point phonons, permittivity and Born charges with their ground state (4 atoms, 384 k-points, further k-points of its own for the field's response): 30 s on 4 vCPUs (Intel Xeon Platinum 8488C).", "pydefect, finite-size charge corrections, 6 runs: 2 to 3 s each on 4 vCPUs, summing to 13 s.", "Its runs, timed or not, include those on the perfect crystal, and any on an element, but not those behind its hull of competing phases."]}}